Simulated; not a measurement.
{"material": "amorphous Si₀.₉Sr₀.₁O₁.₉ on GaN", "family": "amorphous insulators on GaN and silicon carbide", "design": {"channel": "GaN", "host": "Si", "guest": "Sr", "share": 0.1, "nitrogen": 0}, "what": "one periodic stack of amorphous Si₀.₉Sr₀.₁O₁.₉ and GaN(0001), with two interfaces", "formula": "Ga120Sr4H18N120O87Si37", "method": "Quenched from the melt with the learned potential PET-MAD, and partly relaxed in r²SCAN with the channel's inner planes held. The barriers use this stack's line-up, HSE06 edges for the channel, and dielectric-dependent PBE0 edges for the vibrating glass. The channel is two mirrored halves, whose backs are capped with hydrogen and face each other across a gap.", "check_against_measurements": {"summary": "Barriers for holes were compared with 18 photoemission values from three groups, mostly of simple oxides on GaN. A change of insulator within one group's values was 0.63 eV off, against 1.03 eV for predicting no change, but among the metal oxides alone it was hardly better than predicting no change. Barriers for electrons failed the same check (1.6 eV off, no better than no change), and oxynitrides, the interface's own dipole and the other properties are unchecked.", "properties": {"barrier for holes": {"bar": "missed, with an error in a change of 0.63 eV, where 0.5 was allowed and predicting no change gives 1.03", "least_change_taken_as_resolved": "0.65 eV"}}, "failed": {"barrier for electrons": "an error in a change of 1.63 eV, against a bar of 0.50 and 1.60 for predicting no change"}}, "known_limit": "Against 12 measured cases on GaN and SiC, ten of this method's conduction edges were within about 0.8 eV, as often high as low. MgO's was about 3 eV too low, and that of an oxide of Al and Ti 1.5 eV too high. So a change in the barrier for electrons between insulators was no better than predicting none.", "caveats": ["By our own rule, a cell is partly crystallised if its cations' strongest Bragg peak is over half a perfect crystal's. Glassy ones have 0.15 to 0.4 of it, and some lie between.", "The hybrid's gaps of these glasses can miss those of real films by about 2 eV either way. Silica's is 9.9 eV against a measured 8.9 (Afanas'ev and Stesmans, 2000), and MgO's barriers on GaN are 2.3 eV for holes and 0.1 for electrons, against a measured 1.2 and 2.8 (Supardan and colleagues, 2019)."], "against_photoemission": "This very pair wasn't compared. In the check's SiO₂ on GaN, the barrier for holes is within 0.1 eV of the median of 2 series of measurements (whose values span 1.2 eV). This design may miss by another amount.", "quench_ps": 13.8, "partly_crystallised": false, "strongest_bragg_peak_of_the_cations": 0.199, "barriers_ev": {"electrons": 4.473, "holes": 0.893}, "r2scan_gap_at_one_k_point_ev": 0.424, "largest_force_left_ev_angstrom": 0.031, "structure_from_learned_potential": {"lattice_angstrom": [[9.567, 5.524, 0.0], [-9.567, 5.524, 0.0], [0.0, 0.0, 48.013]], "sites_fractional": [["Ga", 0.0011, 0.5147, 0.5852], ["Ga", 0.1593, 0.8283, 0.5808], ["Ga", 0.998, 0.0134, 0.5854], ["Ga", 0.156, 0.3375, 0.5863], ["Ga", 0.3334, 0.6696, 0.58], ["Ga", 0.3276, 0.1663, 0.5862], ["Ga", 0.4995, 0.5003, 0.5834], ["Ga", 0.6597, 0.8348, 0.5801], ["Ga", 0.4962, 0.0044, 0.5831], ["Ga", 0.6629, 0.3374, 0.584], ["Ga", 0.8317, 0.683, 0.5858], ["Ga", 0.8278, 0.1728, 0.5835], ["N", 0.1675, 0.6688, 0.5688], ["N", 0.3269, 0.9989, 0.5713], ["N", 0.1681, 0.1763, 0.5713], ["N", 0.3318, 0.5, 0.5712], ["N", 0.4963, 0.8383, 0.5688], ["N", 0.4941, 0.3303, 0.5713], ["N", 0.6629, 0.6693, 0.5697], ["N", 0.8277, 0.0046, 0.5711], ["N", 0.6624, 0.1693, 0.5704], ["N", 0.8293, 0.5103, 0.5724], ["N", 0.0015, 0.8449, 0.5717], ["N", 0.9913, 0.3401, 0.5714], ["Ga", 0.1661, 0.6662, 0.5287], ["Ga", 0.333, 0.0008, 0.5302], ["Ga", 0.1677, 0.1684, 0.5308], ["Ga", 0.3331, 0.4985, 0.5302], ["Ga", 0.4996, 0.8343, 0.5288], ["Ga", 0.4988, 0.3321, 0.5305], ["Ga", 0.6664, 0.666, 0.5296], ["Ga", 0.8336, 0.0012, 0.53], ["Ga", 0.6666, 0.1671, 0.5299], ["Ga", 0.8326, 0.5014, 0.5311], ["Ga", 0.9994, 0.8349, 0.5302], ["Ga", 0.9995, 0.3344, 0.5305], ["N", 0.0, 0.5, 0.517], ["N", 0.1667, 0.8333, 0.517], ["N", 0.0, 0.0, 0.517], ["N", 0.1667, 0.3333, 0.517], ["N", 0.3333, 0.6667, 0.517], ["N", 0.3333, 0.1667, 0.517], ["N", 0.5, 0.5, 0.517], ["N", 0.6667, 0.8333, 0.517], ["N", 0.5, 0.0, 0.517], ["N", 0.6667, 0.3333, 0.517], ["N", 0.8333, 0.6667, 0.517], ["N", 0.8333, 0.1667, 0.517], ["Ga", 0.0, 0.5, 0.4762], ["Ga", 0.1667, 0.8333, 0.4762], ["Ga", 0.0, 0.0, 0.4762], ["Ga", 0.1667, 0.3333, 0.4762], ["Ga", 0.3333, 0.6667, 0.4762], ["Ga", 0.3333, 0.1667, 0.4762], ["Ga", 0.5, 0.5, 0.4762], ["Ga", 0.6667, 0.8333, 0.4762], ["Ga", 0.5, 0.0, 0.4762], ["Ga", 0.6667, 0.3333, 0.4762], ["Ga", 0.8333, 0.6667, 0.4762], ["Ga", 0.8333, 0.1667, 0.4762], ["N", 0.1667, 0.6667, 0.4629], ["N", 0.3333, 1.0, 0.4629], ["N", 0.1667, 0.1667, 0.4629], ["N", 0.3333, 0.5, 0.4629], ["N", 0.5, 0.8333, 0.4629], ["N", 0.5, 0.3333, 0.4629], ["N", 0.6667, 0.6667, 0.4629], ["N", 0.8333, 1.0, 0.4629], ["N", 0.6667, 0.1667, 0.4629], ["N", 0.8333, 0.5, 0.4629], ["N", 0.0, 0.8333, 0.4629], ["N", 1.0, 0.3333, 0.4629], ["Ga", 0.1667, 0.6667, 0.4221], ["Ga", 0.3333, 1.0, 0.4221], ["Ga", 0.1667, 0.1667, 0.4221], ["Ga", 0.3333, 0.5, 0.4221], ["Ga", 0.5, 0.8333, 0.4221], ["Ga", 0.5, 0.3333, 0.4221], ["Ga", 0.6667, 0.6667, 0.4221], ["Ga", 0.8333, 1.0, 0.4221], ["Ga", 0.6667, 0.1667, 0.4221], ["Ga", 0.8333, 0.5, 0.4221], ["Ga", 0.0, 0.8333, 0.4221], ["Ga", 1.0, 0.3333, 0.4221], ["N", 0.0, 0.5, 0.4088], ["N", 0.1667, 0.8333, 0.4088], ["N", 0.0, 0.0, 0.4088], ["N", 0.1667, 0.3333, 0.4088], ["N", 0.3333, 0.6667, 0.4088], ["N", 0.3333, 0.1667, 0.4088], ["N", 0.5, 0.5, 0.4088], ["N", 0.6667, 0.8333, 0.4088], ["N", 0.5, 0.0, 0.4088], ["N", 0.6667, 0.3333, 0.4088], ["N", 0.8333, 0.6667, 0.4088], ["N", 0.8333, 0.1667, 0.4088], ["Ga", 0.0, 0.5, 0.368], ["Ga", 0.1667, 0.8333, 0.368], ["Ga", 0.0, 0.0, 0.368], ["Ga", 0.1667, 0.3333, 0.368], ["Ga", 0.3333, 0.6667, 0.368], ["Ga", 0.3333, 0.1667, 0.368], ["Ga", 0.5, 0.5, 0.368], ["Ga", 0.6667, 0.8333, 0.368], ["Ga", 0.5, 0.0, 0.368], ["Ga", 0.6667, 0.3333, 0.368], ["Ga", 0.8333, 0.6667, 0.368], ["Ga", 0.8333, 0.1667, 0.368], ["N", 0.1667, 0.6667, 0.3547], ["N", 0.3333, 1.0, 0.3547], ["N", 0.1667, 0.1667, 0.3547], ["N", 0.3333, 0.5, 0.3547], ["N", 0.5, 0.8333, 0.3547], ["N", 0.5, 0.3333, 0.3547], ["N", 0.6667, 0.6667, 0.3547], ["N", 0.8333, 1.0, 0.3547], ["N", 0.6667, 0.1667, 0.3547], ["N", 0.8333, 0.5, 0.3547], ["N", 0.0, 0.8333, 0.3547], ["N", 1.0, 0.3333, 0.3547], ["H", 0.3333, 1.0, 0.3334], ["H", 0.1667, 0.1667, 0.3334], ["H", 0.3333, 0.5, 0.3334], ["H", 0.5, 0.8333, 0.3334], ["H", 0.6667, 0.6667, 0.3334], ["H", 0.6667, 0.1667, 0.3334], ["H", 0.8333, 0.5, 0.3334], ["H", 0.0, 0.8333, 0.3334], ["H", 1.0, 0.3333, 0.3334], ["Ga", 0.009, 0.4972, 0.9969], ["Ga", 0.1642, 0.8286, 0.0011], ["Ga", 0.0026, 0.9991, 0.9991], ["Ga", 0.1702, 0.3296, 0.0031], ["Ga", 0.3372, 0.6633, 0.0008], ["Ga", 0.336, 0.1654, 0.9983], ["Ga", 0.5024, 0.4989, 0.0067], ["Ga", 0.6693, 0.837, 0.0012], ["Ga", 0.5031, 0.9958, 0.0005], ["Ga", 0.6751, 0.3281, 0.9971], ["Ga", 0.8379, 0.6722, 0.9967], ["Ga", 0.8425, 0.1691, 0.0003], ["N", 0.1708, 0.6636, 0.0131], ["N", 0.3355, 0.9985, 0.0121], ["N", 0.1708, 0.1603, 0.0136], ["N", 0.3366, 0.4973, 0.0153], ["N", 0.5023, 0.8304, 0.0145], ["N", 0.5072, 0.3319, 0.0118], ["N", 0.6685, 0.668, 0.0133], ["N", 0.8367, 0.9997, 0.0139], ["N", 0.6703, 0.1636, 0.0132], ["N", 0.8386, 0.5023, 0.0095], ["N", 0.9987, 0.8319, 0.014], ["N", 0.0042, 0.3346, 0.0153], ["Ga", 0.1663, 0.6652, 0.0537], ["Ga", 0.3333, 0.9995, 0.0535], ["Ga", 0.1667, 0.1646, 0.054], ["Ga", 0.3325, 0.4999, 0.0555], ["Ga", 0.5004, 0.833, 0.0546], ["Ga", 0.5011, 0.331, 0.054], ["Ga", 0.669, 0.6687, 0.0545], ["Ga", 0.8346, 0.0009, 0.0541], ["Ga", 0.6677, 0.1665, 0.0537], ["Ga", 0.8349, 0.5009, 0.052], ["Ga", 0.9992, 0.8332, 0.0539], ["Ga", 0.9998, 0.334, 0.0546], ["N", 0.0, 0.5, 0.0674], ["N", 0.1667, 0.8333, 0.0674], ["N", 0.0, 0.0, 0.0674], ["N", 0.1667, 0.3333, 0.0674], ["N", 0.3333, 0.6667, 0.0674], ["N", 0.3333, 0.1667, 0.0674], ["N", 0.5, 0.5, 0.0674], ["N", 0.6667, 0.8333, 0.0674], ["N", 0.5, 0.0, 0.0674], ["N", 0.6667, 0.3333, 0.0674], ["N", 0.8333, 0.6667, 0.0674], ["N", 0.8333, 0.1667, 0.0674], ["Ga", 0.0, 0.5, 0.1082], ["Ga", 0.1667, 0.8333, 0.1082], ["Ga", 0.0, 0.0, 0.1082], ["Ga", 0.1667, 0.3333, 0.1082], ["Ga", 0.3333, 0.6667, 0.1082], ["Ga", 0.3333, 0.1667, 0.1082], ["Ga", 0.5, 0.5, 0.1082], ["Ga", 0.6667, 0.8333, 0.1082], ["Ga", 0.5, 0.0, 0.1082], ["Ga", 0.6667, 0.3333, 0.1082], ["Ga", 0.8333, 0.6667, 0.1082], ["Ga", 0.8333, 0.1667, 0.1082], ["N", 0.1667, 0.6667, 0.1215], ["N", 0.3333, 1.0, 0.1215], ["N", 0.1667, 0.1667, 0.1215], ["N", 0.3333, 0.5, 0.1215], ["N", 0.5, 0.8333, 0.1215], ["N", 0.5, 0.3333, 0.1215], ["N", 0.6667, 0.6667, 0.1215], ["N", 0.8333, 1.0, 0.1215], ["N", 0.6667, 0.1667, 0.1215], ["N", 0.8333, 0.5, 0.1215], ["N", 0.0, 0.8333, 0.1215], ["N", 1.0, 0.3333, 0.1215], ["Ga", 0.1667, 0.6667, 0.1623], ["Ga", 0.3333, 1.0, 0.1623], ["Ga", 0.1667, 0.1667, 0.1623], ["Ga", 0.3333, 0.5, 0.1623], ["Ga", 0.5, 0.8333, 0.1623], ["Ga", 0.5, 0.3333, 0.1623], ["Ga", 0.6667, 0.6667, 0.1623], ["Ga", 0.8333, 1.0, 0.1623], ["Ga", 0.6667, 0.1667, 0.1623], ["Ga", 0.8333, 0.5, 0.1623], ["Ga", 0.0, 0.8333, 0.1623], ["Ga", 1.0, 0.3333, 0.1623], ["N", 0.0, 0.5, 0.1756], ["N", 0.1667, 0.8333, 0.1756], ["N", 0.0, 0.0, 0.1756], ["N", 0.1667, 0.3333, 0.1756], ["N", 0.3333, 0.6667, 0.1756], ["N", 0.3333, 0.1667, 0.1756], ["N", 0.5, 0.5, 0.1756], ["N", 0.6667, 0.8333, 0.1756], ["N", 0.5, 0.0, 0.1756], ["N", 0.6667, 0.3333, 0.1756], ["N", 0.8333, 0.6667, 0.1756], ["N", 0.8333, 0.1667, 0.1756], ["Ga", 0.0, 0.5, 0.2164], ["Ga", 0.1667, 0.8333, 0.2164], ["Ga", 0.0, 0.0, 0.2164], ["Ga", 0.1667, 0.3333, 0.2164], ["Ga", 0.3333, 0.6667, 0.2164], ["Ga", 0.3333, 0.1667, 0.2164], ["Ga", 0.5, 0.5, 0.2164], ["Ga", 0.6667, 0.8333, 0.2164], ["Ga", 0.5, 0.0, 0.2164], ["Ga", 0.6667, 0.3333, 0.2164], ["Ga", 0.8333, 0.6667, 0.2164], ["Ga", 0.8333, 0.1667, 0.2164], ["N", 0.1667, 0.6667, 0.2297], ["N", 0.3333, 1.0, 0.2297], ["N", 0.1667, 0.1667, 0.2297], ["N", 0.3333, 0.5, 0.2297], ["N", 0.5, 0.8333, 0.2297], ["N", 0.5, 0.3333, 0.2297], ["N", 0.6667, 0.6667, 0.2297], ["N", 0.8333, 1.0, 0.2297], ["N", 0.6667, 0.1667, 0.2297], ["N", 0.8333, 0.5, 0.2297], ["N", 0.0, 0.8333, 0.2297], ["N", 1.0, 0.3333, 0.2297], ["H", 0.3333, 1.0, 0.2509], ["H", 0.1667, 0.1667, 0.2509], ["H", 0.3333, 0.5, 0.2509], ["H", 0.5, 0.8333, 0.2509], ["H", 0.6667, 0.6667, 0.2509], ["H", 0.6667, 0.1667, 0.2509], ["H", 0.8333, 0.5, 0.2509], ["H", 0.0, 0.8333, 0.2509], ["H", 1.0, 0.3333, 0.2509], ["Si", 0.4823, 0.2326, 0.8852], ["Si", 0.8993, 0.4084, 0.8827], ["O", 0.8757, 0.6854, 0.7459], ["O", 0.6835, 0.2115, 0.671], ["O", 0.2527, 0.9674, 0.9263], ["O", 0.1054, 0.8043, 0.7138], ["O", 0.8908, 0.5487, 0.8713], ["O", 0.5452, 0.0871, 0.7155], ["O", 0.1025, 0.7825, 0.9657], ["O", 0.2245, 0.3769, 0.8735], ["Si", 0.3657, 0.074, 0.7918], ["Si", 0.6864, 0.2274, 0.9307], ["O", 0.6501, 0.0489, 0.8494], ["Si", 0.0354, 0.3178, 0.9528], ["O", 0.8662, 0.0347, 0.7344], ["O", 0.1966, 0.3531, 0.8177], ["Si", 0.1544, 0.8028, 0.9344], ["O", 0.581, 0.3835, 0.8742], ["O", 0.4942, 0.9847, 0.6212], ["O", 0.8697, 0.2785, 0.8627], ["O", 0.1496, 0.445, 0.6168], ["Si", 0.2407, 0.7249, 0.8438], ["O", 0.9772, 0.9747, 0.9613], ["O", 0.1554, 0.7576, 0.8675], ["O", 0.6458, 0.5851, 0.7227], ["O", 0.3024, 0.1207, 0.6228], ["O", 0.1085, 0.1533, 0.7113], ["Si", 0.4769, 0.7897, 0.7006], ["O", 0.3937, 0.0121, 0.7625], ["O", 0.7912, 0.7017, 0.9612], ["O", 0.8867, 0.1894, 0.9634], ["Si", 0.5426, 0.4413, 0.7078], ["O", 0.8925, 0.4393, 0.6502], ["O", 0.1902, 0.4087, 0.697], ["O", 0.3925, 0.8327, 0.7224], ["O", 0.1197, 0.77, 0.768], ["O", 0.3914, 0.8643, 0.8413], ["Si", 0.6019, 0.9352, 0.9424], ["O", 0.9753, 0.7008, 0.6664], ["O", 0.0583, 0.2986, 0.9197], ["O", 0.9485, 0.7646, 0.8095], ["Si", 0.0117, 0.6011, 0.6483], ["O", 0.6842, 0.2906, 0.9602], ["O", 0.956, 0.8275, 0.8717], ["O", 0.2762, 0.5037, 0.7511], ["O", 0.8243, 0.9747, 0.6523], ["Si", 0.831, 0.8646, 0.8806], ["O", 0.4239, 0.148, 0.673], ["O", 0.3671, 0.5354, 0.6512], ["Si", 0.8204, 0.1167, 0.8504], ["O", 0.4189, 0.6264, 0.703], ["O", 0.3061, 0.5432, 0.9142], ["O", 0.544, 0.5097, 0.6199], ["Si", 0.7427, 0.8217, 0.6389], ["O", 0.3797, 0.6476, 0.9651], ["O", 0.3417, 0.2117, 0.9025], ["O", 0.1655, 0.9601, 0.6656], ["O", 0.0148, 0.1349, 0.6152], ["Si", 0.9878, 0.0077, 0.7231], ["Si", 0.2806, 0.4562, 0.8423], ["Si", 0.0976, 0.7895, 0.8012], ["O", 0.3894, 0.3873, 0.7209], ["O", 0.8879, 0.1184, 0.8216], ["Si", 0.9213, 0.1321, 0.6413], ["O", 0.265, 0.5953, 0.8484], ["O", 0.4456, 0.511, 0.8386], ["O", 0.5251, 0.1842, 0.9175], ["Si", 0.7044, 0.9166, 0.7398], ["O", 0.7957, 0.3439, 0.9095], ["O", 0.6614, 0.3078, 0.621], ["Si", 0.1384, 0.2558, 0.6855], ["O", 0.2371, 0.2303, 0.664], ["O", 0.8365, 0.7988, 0.6163], ["O", 0.6866, 0.0807, 0.9253], ["O", 0.249, 0.7338, 0.9285], ["O", 0.8587, 0.0197, 0.8719], ["O", 0.6174, 0.8337, 0.6203], ["O", 0.9445, 0.895, 0.697], ["Si", 0.3125, 0.4854, 0.7209], ["Si", 0.4846, 0.8497, 0.6346], ["O", 0.5098, 0.801, 0.9219], ["O", 0.1707, 0.3197, 0.966], ["Si", 0.3555, 0.6807, 0.934], ["Si", 0.0496, 0.8411, 0.6858], ["Si", 0.5006, 0.0296, 0.842], ["O", 0.3469, 0.7088, 0.6199], ["O", 0.6409, 0.8733, 0.7083], ["Si", 0.0046, 0.7151, 0.8806], ["O", 0.7061, 0.7912, 0.7561], ["O", 0.8224, 0.1933, 0.6266], ["Si", 0.4807, 0.9767, 0.7409], ["O", 0.0647, 0.4889, 0.8902], ["O", 0.47, 0.8315, 0.6674], ["Sr", 0.5093, 0.5496, 0.8882], ["O", 0.0374, 0.4641, 0.9605], ["O", 0.8203, 0.8555, 0.9151], ["O", 0.001, 0.2269, 0.6672], ["O", 0.0198, 0.728, 0.9142], ["Si", 0.2475, 0.5604, 0.6392], ["O", 0.4947, 0.0996, 0.8125], ["O", 0.0255, 0.6448, 0.615], ["O", 0.6016, 0.3349, 0.7098], ["Si", 0.5184, 0.5436, 0.6511], ["Si", 0.8346, 0.8534, 0.9483], ["Sr", 0.3907, 0.4345, 0.7841], ["Si", 0.1605, 0.4228, 0.899], ["Si", 0.3544, 0.1307, 0.9302], ["O", 0.7011, 0.8832, 0.9603], ["Si", 0.0379, 0.7998, 0.7446], ["O", 0.6481, 0.6987, 0.6597], ["O", 0.6961, 0.739, 0.8666], ["O", 0.4513, 0.1028, 0.8657], ["Si", 0.7178, 0.6491, 0.7531], ["Sr", 0.082, 0.1035, 0.8089], ["O", 0.2181, 0.955, 0.8065], ["Si", 0.5602, 0.1952, 0.6923], ["O", 0.5281, 0.4465, 0.674], ["O", 0.1495, 0.6913, 0.8158], ["O", 0.3624, 0.1879, 0.9605], ["O", 0.6469, 0.5552, 0.7796], ["Si", 0.2854, 0.1171, 0.6561], ["O", 0.1573, 0.6074, 0.6581], ["O", 0.5028, 0.9596, 0.9634], ["O", 0.6125, 0.973, 0.7555], ["Si", 0.7584, 0.2906, 0.643], ["O", 0.0484, 0.9545, 0.7482], ["O", 0.341, 0.2012, 0.787], ["Sr", 0.7191, 0.592, 0.8298]]}, "structure_after_r2scan": {"lattice_angstrom": [[9.567, 5.524, 0.0], [-9.567, 5.524, 0.0], [0.0, 0.0, 48.013]], "sites_fractional": [["Ga", 0.0033, 0.5136, 0.5849], ["Ga", 0.1568, 0.8221, 0.5836], ["Ga", 0.9989, 0.0112, 0.5855], ["Ga", 0.1574, 0.3366, 0.5862], ["Ga", 0.3338, 0.6677, 0.58], ["Ga", 0.3276, 0.1627, 0.5866], ["Ga", 0.4996, 0.4973, 0.5838], ["Ga", 0.6597, 0.8325, 0.5805], ["Ga", 0.4959, 0.0022, 0.5836], ["Ga", 0.6626, 0.3345, 0.5844], ["Ga", 0.831, 0.6814, 0.5861], ["Ga", 0.8281, 0.1699, 0.584], ["N", 0.1688, 0.667, 0.5686], ["N", 0.325, 0.9943, 0.5719], ["N", 0.1686, 0.1748, 0.5715], ["N", 0.3329, 0.4988, 0.5712], ["N", 0.4969, 0.8365, 0.5689], ["N", 0.4943, 0.3277, 0.5713], ["N", 0.6625, 0.6672, 0.5698], ["N", 0.8278, 0.0022, 0.5712], ["N", 0.663, 0.1668, 0.5706], ["N", 0.8306, 0.5088, 0.573], ["N", 0.0017, 0.8426, 0.572], ["N", 0.9913, 0.3375, 0.5715], ["Ga", 0.1666, 0.6667, 0.5288], ["Ga", 0.332, 0.9995, 0.5308], ["Ga", 0.168, 0.1685, 0.531], ["Ga", 0.3333, 0.4985, 0.5303], ["Ga", 0.4997, 0.8344, 0.529], ["Ga", 0.4986, 0.3317, 0.5307], ["Ga", 0.6663, 0.6659, 0.5297], ["Ga", 0.8335, 0.001, 0.5301], ["Ga", 0.6665, 0.1666, 0.5302], ["Ga", 0.8327, 0.5014, 0.5313], ["Ga", 0.0002, 0.8349, 0.5307], ["Ga", 0.9992, 0.3341, 0.5306], ["N", 0.0, 0.5, 0.517], ["N", 0.1667, 0.8333, 0.517], ["N", 0.0, 0.0, 0.517], ["N", 0.1667, 0.3333, 0.517], ["N", 0.3333, 0.6667, 0.517], ["N", 0.3333, 0.1667, 0.517], ["N", 0.5, 0.5, 0.517], ["N", 0.6667, 0.8333, 0.517], ["N", 0.5, 0.0, 0.517], ["N", 0.6667, 0.3333, 0.517], ["N", 0.8333, 0.6667, 0.517], ["N", 0.8333, 0.1667, 0.517], ["Ga", 0.0, 0.5, 0.4762], ["Ga", 0.1667, 0.8333, 0.4762], ["Ga", 0.0, 0.0, 0.4762], ["Ga", 0.1667, 0.3333, 0.4762], ["Ga", 0.3333, 0.6667, 0.4762], ["Ga", 0.3333, 0.1667, 0.4762], ["Ga", 0.5, 0.5, 0.4762], ["Ga", 0.6667, 0.8333, 0.4762], ["Ga", 0.5, 0.0, 0.4762], ["Ga", 0.6667, 0.3333, 0.4762], ["Ga", 0.8333, 0.6667, 0.4762], ["Ga", 0.8333, 0.1667, 0.4762], ["N", 0.1667, 0.6667, 0.4629], ["N", 0.3333, 1.0, 0.4629], ["N", 0.1667, 0.1667, 0.4629], ["N", 0.3333, 0.5, 0.4629], ["N", 0.5, 0.8333, 0.4629], ["N", 0.5, 0.3333, 0.4629], ["N", 0.6667, 0.6667, 0.4629], ["N", 0.8333, 1.0, 0.4629], ["N", 0.6667, 0.1667, 0.4629], ["N", 0.8333, 0.5, 0.4629], ["N", 0.0, 0.8333, 0.4629], ["N", 1.0, 0.3333, 0.4629], ["Ga", 0.1667, 0.6667, 0.4221], ["Ga", 0.3333, 1.0, 0.4221], ["Ga", 0.1667, 0.1667, 0.4221], ["Ga", 0.3333, 0.5, 0.4221], ["Ga", 0.5, 0.8333, 0.4221], ["Ga", 0.5, 0.3333, 0.4221], ["Ga", 0.6667, 0.6667, 0.4221], ["Ga", 0.8333, 1.0, 0.4221], ["Ga", 0.6667, 0.1667, 0.4221], ["Ga", 0.8333, 0.5, 0.4221], ["Ga", 0.0, 0.8333, 0.4221], ["Ga", 1.0, 0.3333, 0.4221], ["N", 0.0, 0.5, 0.4088], ["N", 0.1667, 0.8333, 0.4088], ["N", 0.0, 0.0, 0.4088], ["N", 0.1667, 0.3333, 0.4088], ["N", 0.3333, 0.6667, 0.4088], ["N", 0.3333, 0.1667, 0.4088], ["N", 0.5, 0.5, 0.4088], ["N", 0.6667, 0.8333, 0.4088], ["N", 0.5, 0.0, 0.4088], ["N", 0.6667, 0.3333, 0.4088], ["N", 0.8333, 0.6667, 0.4088], ["N", 0.8333, 0.1667, 0.4088], ["Ga", 0.0, 0.5, 0.368], ["Ga", 0.1667, 0.8333, 0.368], ["Ga", 0.0, 0.0, 0.368], ["Ga", 0.1667, 0.3333, 0.368], ["Ga", 0.3333, 0.6667, 0.368], ["Ga", 0.3333, 0.1667, 0.368], ["Ga", 0.5, 0.5, 0.368], ["Ga", 0.6667, 0.8333, 0.368], ["Ga", 0.5, 0.0, 0.368], ["Ga", 0.6667, 0.3333, 0.368], ["Ga", 0.8333, 0.6667, 0.368], ["Ga", 0.8333, 0.1667, 0.368], ["N", 0.1667, 0.6667, 0.3547], ["N", 0.3333, 1.0, 0.3547], ["N", 0.1667, 0.1667, 0.3547], ["N", 0.3333, 0.5, 0.3547], ["N", 0.5, 0.8333, 0.3547], ["N", 0.5, 0.3333, 0.3547], ["N", 0.6667, 0.6667, 0.3547], ["N", 0.8333, 1.0, 0.3547], ["N", 0.6667, 0.1667, 0.3547], ["N", 0.8333, 0.5, 0.3547], ["N", 0.0, 0.8333, 0.3547], ["N", 1.0, 0.3333, 0.3547], ["H", 0.3333, 1.0, 0.3334], ["H", 0.1667, 0.1667, 0.3334], ["H", 0.3333, 0.5, 0.3334], ["H", 0.5, 0.8333, 0.3334], ["H", 0.6667, 0.6667, 0.3334], ["H", 0.6667, 0.1667, 0.3334], ["H", 0.8333, 0.5, 0.3334], ["H", 0.0, 0.8333, 0.3334], ["H", 1.0, 0.3333, 0.3334], ["Ga", 0.0086, 0.4973, 0.997], ["Ga", 0.1638, 0.8288, 0.0009], ["Ga", 0.0018, 0.9988, 0.9992], ["Ga", 0.1696, 0.3297, 0.003], ["Ga", 0.337, 0.6634, 0.0008], ["Ga", 0.3354, 0.1655, 0.998], ["Ga", 0.5022, 0.4998, 0.0061], ["Ga", 0.6689, 0.8373, 0.0012], ["Ga", 0.5026, 0.9959, 0.0005], ["Ga", 0.6742, 0.3278, 0.9969], ["Ga", 0.8375, 0.6723, 0.9971], ["Ga", 0.8422, 0.1692, 0.0004], ["N", 0.1706, 0.664, 0.0131], ["N", 0.3353, 0.9988, 0.0121], ["N", 0.1705, 0.1606, 0.0136], ["N", 0.3362, 0.4974, 0.0153], ["N", 0.5022, 0.8305, 0.0145], ["N", 0.5067, 0.3323, 0.0116], ["N", 0.6682, 0.6685, 0.0134], ["N", 0.8363, 0.9998, 0.014], ["N", 0.6701, 0.1639, 0.0131], ["N", 0.8379, 0.5019, 0.0096], ["N", 0.9988, 0.8319, 0.0141], ["N", 0.0041, 0.3348, 0.0154], ["Ga", 0.1663, 0.6653, 0.0535], ["Ga", 0.3332, 0.9996, 0.0533], ["Ga", 0.1666, 0.1646, 0.0539], ["Ga", 0.3325, 0.4999, 0.0553], ["Ga", 0.5004, 0.8331, 0.0544], ["Ga", 0.5011, 0.3312, 0.0537], ["Ga", 0.6688, 0.6687, 0.0544], ["Ga", 0.8345, 0.0009, 0.054], ["Ga", 0.6676, 0.1664, 0.0535], ["Ga", 0.8347, 0.5007, 0.052], ["Ga", 0.9992, 0.8333, 0.0539], ["Ga", 0.9998, 0.334, 0.0546], ["N", 0.0, 0.5, 0.0674], ["N", 0.1667, 0.8333, 0.0674], ["N", 0.0, 0.0, 0.0674], ["N", 0.1667, 0.3333, 0.0674], ["N", 0.3333, 0.6667, 0.0674], ["N", 0.3333, 0.1667, 0.0674], ["N", 0.5, 0.5, 0.0674], ["N", 0.6667, 0.8333, 0.0674], ["N", 0.5, 0.0, 0.0674], ["N", 0.6667, 0.3333, 0.0674], ["N", 0.8333, 0.6667, 0.0674], ["N", 0.8333, 0.1667, 0.0674], ["Ga", 0.0, 0.5, 0.1082], ["Ga", 0.1667, 0.8333, 0.1082], ["Ga", 0.0, 0.0, 0.1082], ["Ga", 0.1667, 0.3333, 0.1082], ["Ga", 0.3333, 0.6667, 0.1082], ["Ga", 0.3333, 0.1667, 0.1082], ["Ga", 0.5, 0.5, 0.1082], ["Ga", 0.6667, 0.8333, 0.1082], ["Ga", 0.5, 0.0, 0.1082], ["Ga", 0.6667, 0.3333, 0.1082], ["Ga", 0.8333, 0.6667, 0.1082], ["Ga", 0.8333, 0.1667, 0.1082], ["N", 0.1667, 0.6667, 0.1215], ["N", 0.3333, 1.0, 0.1215], ["N", 0.1667, 0.1667, 0.1215], ["N", 0.3333, 0.5, 0.1215], ["N", 0.5, 0.8333, 0.1215], ["N", 0.5, 0.3333, 0.1215], ["N", 0.6667, 0.6667, 0.1215], ["N", 0.8333, 1.0, 0.1215], ["N", 0.6667, 0.1667, 0.1215], ["N", 0.8333, 0.5, 0.1215], ["N", 0.0, 0.8333, 0.1215], ["N", 1.0, 0.3333, 0.1215], ["Ga", 0.1667, 0.6667, 0.1623], ["Ga", 0.3333, 1.0, 0.1623], ["Ga", 0.1667, 0.1667, 0.1623], ["Ga", 0.3333, 0.5, 0.1623], ["Ga", 0.5, 0.8333, 0.1623], ["Ga", 0.5, 0.3333, 0.1623], ["Ga", 0.6667, 0.6667, 0.1623], ["Ga", 0.8333, 1.0, 0.1623], ["Ga", 0.6667, 0.1667, 0.1623], ["Ga", 0.8333, 0.5, 0.1623], ["Ga", 0.0, 0.8333, 0.1623], ["Ga", 1.0, 0.3333, 0.1623], ["N", 0.0, 0.5, 0.1756], ["N", 0.1667, 0.8333, 0.1756], ["N", 0.0, 0.0, 0.1756], ["N", 0.1667, 0.3333, 0.1756], ["N", 0.3333, 0.6667, 0.1756], ["N", 0.3333, 0.1667, 0.1756], ["N", 0.5, 0.5, 0.1756], ["N", 0.6667, 0.8333, 0.1756], ["N", 0.5, 0.0, 0.1756], ["N", 0.6667, 0.3333, 0.1756], ["N", 0.8333, 0.6667, 0.1756], ["N", 0.8333, 0.1667, 0.1756], ["Ga", 0.0, 0.5, 0.2164], ["Ga", 0.1667, 0.8333, 0.2164], ["Ga", 0.0, 0.0, 0.2164], ["Ga", 0.1667, 0.3333, 0.2164], ["Ga", 0.3333, 0.6667, 0.2164], ["Ga", 0.3333, 0.1667, 0.2164], ["Ga", 0.5, 0.5, 0.2164], ["Ga", 0.6667, 0.8333, 0.2164], ["Ga", 0.5, 0.0, 0.2164], ["Ga", 0.6667, 0.3333, 0.2164], ["Ga", 0.8333, 0.6667, 0.2164], ["Ga", 0.8333, 0.1667, 0.2164], ["N", 0.1667, 0.6667, 0.2297], ["N", 0.3333, 1.0, 0.2297], ["N", 0.1667, 0.1667, 0.2297], ["N", 0.3333, 0.5, 0.2297], ["N", 0.5, 0.8333, 0.2297], ["N", 0.5, 0.3333, 0.2297], ["N", 0.6667, 0.6667, 0.2297], ["N", 0.8333, 1.0, 0.2297], ["N", 0.6667, 0.1667, 0.2297], ["N", 0.8333, 0.5, 0.2297], ["N", 0.0, 0.8333, 0.2297], ["N", 1.0, 0.3333, 0.2297], ["H", 0.3333, 1.0, 0.2509], ["H", 0.1667, 0.1667, 0.2509], ["H", 0.3333, 0.5, 0.2509], ["H", 0.5, 0.8333, 0.2509], ["H", 0.6667, 0.6667, 0.2509], ["H", 0.6667, 0.1667, 0.2509], ["H", 0.8333, 0.5, 0.2509], ["H", 0.0, 0.8333, 0.2509], ["H", 1.0, 0.3333, 0.2509], ["Si", 0.4787, 0.2314, 0.8846], ["Si", 0.8964, 0.4079, 0.8824], ["O", 0.8734, 0.6715, 0.745], ["O", 0.6946, 0.2257, 0.6719], ["O", 0.2504, 0.9666, 0.9258], ["O", 0.1046, 0.7966, 0.7132], ["O", 0.8884, 0.5488, 0.8712], ["O", 0.5555, 0.0809, 0.7146], ["O", 0.1037, 0.7844, 0.9656], ["O", 0.2203, 0.375, 0.8734], ["Si", 0.3691, 0.073, 0.7908], ["Si", 0.6833, 0.2271, 0.9302], ["O", 0.6469, 0.0489, 0.8505], ["Si", 0.0342, 0.3175, 0.9527], ["O", 0.864, 0.0277, 0.733], ["O", 0.1908, 0.3465, 0.8177], ["Si", 0.153, 0.8025, 0.9341], ["O", 0.5793, 0.3837, 0.8748], ["O", 0.4935, 0.9783, 0.6215], ["O", 0.8679, 0.2779, 0.8626], ["O", 0.1485, 0.4385, 0.617], ["Si", 0.2367, 0.7228, 0.8437], ["O", 0.9755, 0.9748, 0.9616], ["O", 0.1527, 0.7569, 0.8676], ["O", 0.639, 0.5763, 0.7233], ["O", 0.3028, 0.1176, 0.6231], ["O", 0.1089, 0.1433, 0.7113], ["Si", 0.4737, 0.7817, 0.7007], ["O", 0.3983, 0.0124, 0.7613], ["O", 0.7904, 0.7028, 0.9618], ["O", 0.8864, 0.1894, 0.9637], ["Si", 0.5368, 0.4325, 0.7084], ["O", 0.8969, 0.4421, 0.6448], ["O", 0.182, 0.3987, 0.6983], ["O", 0.3916, 0.8289, 0.722], ["O", 0.1196, 0.7642, 0.7674], ["O", 0.3887, 0.8611, 0.8419], ["Si", 0.6002, 0.9346, 0.9423], ["O", 0.9752, 0.6951, 0.6659], ["O", 0.056, 0.2979, 0.9197], ["O", 0.9529, 0.7751, 0.8083], ["Si", 0.0183, 0.6034, 0.6471], ["O", 0.6807, 0.2887, 0.96], ["O", 0.952, 0.8261, 0.8718], ["O", 0.281, 0.5058, 0.7516], ["O", 0.8189, 0.9663, 0.653], ["Si", 0.8276, 0.8646, 0.8809], ["O", 0.4269, 0.14, 0.673], ["O", 0.3639, 0.5248, 0.6517], ["Si", 0.8169, 0.1143, 0.8509], ["O", 0.4113, 0.6179, 0.7023], ["O", 0.3026, 0.5408, 0.9144], ["O", 0.5416, 0.5021, 0.6203], ["Si", 0.7398, 0.8133, 0.6396], ["O", 0.3777, 0.6465, 0.965], ["O", 0.3386, 0.2105, 0.9021], ["O", 0.1674, 0.9549, 0.6655], ["O", 0.0109, 0.1242, 0.616], ["Si", 0.9846, 0.9981, 0.7224], ["Si", 0.2739, 0.4523, 0.842], ["Si", 0.0988, 0.7907, 0.8003], ["O", 0.3825, 0.3795, 0.7205], ["O", 0.8831, 0.1092, 0.8224], ["Si", 0.9182, 0.1232, 0.6418], ["O", 0.2567, 0.5903, 0.8482], ["O", 0.4395, 0.5086, 0.8384], ["O", 0.5219, 0.1819, 0.917], ["Si", 0.7041, 0.9075, 0.7395], ["O", 0.7934, 0.3442, 0.9094], ["O", 0.6546, 0.2971, 0.621], ["Si", 0.1383, 0.2487, 0.686], ["O", 0.2404, 0.2261, 0.6649], ["O", 0.8339, 0.7884, 0.6175], ["O", 0.6852, 0.0807, 0.9256], ["O", 0.2476, 0.7331, 0.9286], ["O", 0.8542, 0.0202, 0.8734], ["O", 0.6163, 0.8267, 0.6205], ["O", 0.942, 0.8864, 0.6961], ["Si", 0.3087, 0.4801, 0.7213], ["Si", 0.4839, 0.8433, 0.6348], ["O", 0.5082, 0.7998, 0.922], ["O", 0.1699, 0.3203, 0.966], ["Si", 0.3537, 0.6792, 0.9338], ["Si", 0.05, 0.8355, 0.6854], ["Si", 0.4975, 0.0268, 0.8418], ["O", 0.3471, 0.7015, 0.6201], ["O", 0.637, 0.8591, 0.7084], ["Si", 0.002, 0.7144, 0.8806], ["O", 0.7131, 0.7868, 0.7561], ["O", 0.8205, 0.1868, 0.6271], ["Si", 0.4839, 0.9726, 0.7404], ["O", 0.0612, 0.4883, 0.8906], ["O", 0.4696, 0.8258, 0.6674], ["Sr", 0.5037, 0.5474, 0.8871], ["O", 0.0363, 0.4635, 0.9608], ["O", 0.818, 0.8535, 0.9153], ["O", 0.0007, 0.2178, 0.6675], ["O", 0.0172, 0.7266, 0.9142], ["Si", 0.2475, 0.5532, 0.6394], ["O", 0.4948, 0.0929, 0.8118], ["O", 0.0443, 0.6602, 0.6144], ["O", 0.5917, 0.3232, 0.7117], ["Si", 0.5164, 0.5348, 0.6516], ["Si", 0.8334, 0.8534, 0.9484], ["Sr", 0.3912, 0.4332, 0.7855], ["Si", 0.157, 0.4217, 0.8989], ["Si", 0.3522, 0.1298, 0.9297], ["O", 0.6995, 0.8832, 0.9605], ["Si", 0.0349, 0.7891, 0.7439], ["O", 0.6439, 0.6908, 0.6602], ["O", 0.6929, 0.7399, 0.8669], ["O", 0.4462, 0.1025, 0.8647], ["Si", 0.718, 0.6411, 0.7532], ["Sr", 0.0775, 0.0969, 0.8092], ["O", 0.222, 0.9538, 0.8054], ["Si", 0.5631, 0.1917, 0.6927], ["O", 0.5288, 0.4388, 0.6744], ["O", 0.1442, 0.6901, 0.8159], ["O", 0.3604, 0.1862, 0.9602], ["O", 0.6488, 0.5505, 0.78], ["Si", 0.2881, 0.1128, 0.6566], ["O", 0.1578, 0.6016, 0.6581], ["O", 0.5014, 0.9579, 0.9635], ["O", 0.6111, 0.9618, 0.7554], ["Si", 0.7596, 0.2892, 0.6423], ["O", 0.0419, 0.9419, 0.7474], ["O", 0.345, 0.2007, 0.7865], ["Sr", 0.7276, 0.6054, 0.8294]]}, "definitions": "The barrier for holes is the channel's valence edge less the insulator's, and that for electrons is the insulator's conduction edge less the channel's. By our own rule, the glass's valence edge passes over one filled level for every 20 anions, which in oxides usually puts it 0.2 to 0.7 eV under the highest, and with nitrogen can put it further. Its conduction edge passes over up to as many empty levels that are spread over fewer than ten atoms.", "run_times": ["r²SCAN and HSE06 on the channel's crystal (4 atoms): 11 s on 16 vCPUs (Intel Xeon).", "melt, quench and vibrations of the glass with PET-MAD, 6 runs (116 atoms): 1,965 to 3,151 s each on 4 vCPUs (AMD EPYC).", "r²SCAN relaxation of the glass in the DFT code, 6 runs (116 atoms): 172 to 852 s each on 16 vCPUs (AMD EPYC, Intel Xeon).", "levels of the glass in the DFT code, once with HSE06 and twice with dielectric-dependent PBE0, 6 runs (116 atoms): 213 to 547 s each on 16 vCPUs (AMD EPYC, Intel Xeon).", "melt and quench of the insulator on the channel with PET-MAD, 10 runs (296 atoms): 1,206 to 2,821 s each on 16 vCPUs (AMD EPYC).", "r²SCAN relaxation of the stack in the DFT code, 10 runs (386 atoms): 437 to 824 s each on 16 vCPUs (AMD EPYC, Intel Xeon)."]}